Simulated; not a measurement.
{"formula": "C12H14N4O2", "space_group": "P2_1/c", "property": "spin–orbit splittings at the band edges", "method": {"name": "r²SCAN with spin–orbit coupling", "program": "dft", "known_error": "In our tests on 11 semiconductors with no atom heavier than tellurium, r²SCAN's split-off energies were typically 5% under the measured ones (in Carrier and Wei, arXiv:cond-mat/0403409), while its gaps are usually too narrow, and its spin splittings have had only one test against measurement (Sakano et al., arXiv:1205.3005)."}, "notes": ["The bands, and so the gap, were made self-consistent with spin–orbit coupling, with no atom moved.", "The crystal has an inversion, which with time reversal keeps every level twofold, so no band's spins are split.", "Coordinates of k are in the reciprocal axes of the conventional cell.", "The remaining notes are on the crystal's structure and ground state.", "In a crystal of molecules, the gap in r²SCAN+rVV10 was typically 35 to 45% narrower than by G₀W₀ in our tests."], "structure": {"cell": {"a": 8.253, "b": 8.163, "c": 9.316, "beta": 119.95}, "sites": [["C", "4e", 0.0234, 0.2208, 0.1645], ["C", "4e", 0.0894, 0.0398, 0.5303], ["C", "4e", 0.1491, 0.6478, 0.4806], ["C", "4e", 0.2945, 0.5885, 0.4422], ["C", "4e", 0.3133, 0.2234, 0.6514], ["C", "4e", 0.37, 0.0983, 0.5883], ["H", "4e", 0.018, 0.705, 0.7616], ["H", "4e", 0.1082, 0.1185, 0.2414], ["H", "4e", 0.2694, 0.458, 0.4118], ["H", "4e", 0.2897, 0.6531, 0.3377], ["H", "4e", 0.4314, 0.5996, 0.5528], ["H", "4e", 0.3813, 0.1665, 0.2186], ["H", "4e", 0.5042, 0.0852, 0.5957], ["O", "4e", 0.1628, 0.6301, 0.6158], ["N", "4e", 0.1352, 0.1852, 0.6149], ["N", "4e", 0.2308, 0.5155, 0.0134]], "relaxed_in": "r²SCAN+rVV10", "starting_structure": "a measured one from the Crystallography Open Database"}, "values": {"r²SCAN_gap_without_the_coupling_eV": 3.32, "r²SCAN_gap_with_the_coupling_eV": 3.33, "valence_top_at": "Γ", "conduction_bottom_at": "near k = (0.08, 0, 0.42)", "valence_spin_splitting_meV": 0, "valence_spin_splitting_coefficient_α_eV_Å": 0, "conduction_spin_splitting_meV": 0, "conduction_spin_splitting_coefficient_α_eV_Å": 0}, "ground_state": {"method": "r²SCAN+rVV10", "program": "dft", "energy_above_hull_meV_per_atom": 209, "magnetic_order": "none"}, "notes_on_the_results": {"notes": ["Without the coupling, neither edge is a threefold level that lies clear of the other bands, so no split-off energy is given.", "The remaining notes are on the crystal's structure and ground state.", "Its volume ends 9% smaller and its cell's b ends 6% shorter than in the measured structure from which it began. The calculation leaves out thermal and zero-point expansion."]}, "run_times": {"this_property": ["r²SCAN single point, 2 runs (64 atoms): 8 s (3×3×3 k-mesh) and 14 s (72 k-points) on 16 vCPUs.", "r²SCAN single point with band energies, 3 runs (64 atoms, 3×3×3 k-mesh): from 11 s (bands at 14 k-points) to 27 s (bands at 96 k-points) on 16 vCPUs (AMD EPYC), summing to 53 s.", "r²SCAN+SOC single point with band energies (64 atoms, 3×3×3 k-mesh, with a search for the band edges over many further k-points): 23 s on 16 vCPUs (AMD EPYC).", "Together these used 26 vCPU-minutes."]}}